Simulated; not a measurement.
{"formula": "Ba2Ga3Sn", "space_group": "Fmmm", "property": "relaxed structure and formation energy", "method": {"name": "r²SCAN", "program": "dft", "known_error": "On alloys and other crystals with few anions or none in our tests, it missed measured formation enthalpies by 0.05 eV per atom and volumes by 1.5% on average. Its competing phases and elements may have used any of our builds. Put on one zero, their energies agreed within 0.13 meV per atom in nine of ten, but about one magnetic run in fifty ended in another state."}, "notes": ["A learned potential took the relaxation's first steps, and DFT finished it. No distortion of lower symmetry was looked for, except any that an order of spins or orbitals brings, so the crystal may be unstable against one.", "The values with spin–orbit coupling rest on a further run, with no atom moved. All the others leave it out.", "The hull is built from a list of measured and predicted phases of these elements, in the same method. Most of those were relaxed by a learned potential and then loosely by DFT, which in a few left the potential's cell as it was.", "The states at the Fermi level are averaged over about 0.1 eV.", "A label such as Ba1 counts that element's sites, in the structure's order.", "The formation energy is relative to bcc Ba, α-Ga and grey Sn.", "Our list of phases has no other structure of this formula, so none was compared.", "r²SCAN puts grey tin, the reference for Sn, about 0.1 eV per atom too far below white tin, the metal (against the real difference in Mehl et al., arXiv:2010.07168). So a metal's formation energy can be about 0.1 eV too high for each Sn atom, as our fit to measured intermetallics also finds, with a wide scatter. That changes its energy above the hull only where elemental Sn is a competing phase."], "structure": {"cell": {"a": 9.021, "b": 10.358, "c": 15.627}, "sites": [["Ba", "8f", 0.25, 0.25, 0.25], ["Ba", "8h", 0, 0.241, 0], ["Ga", "8i", 0, 0, 0.3414], ["Ga", "16n", 0.2388, 0, 0.4204], ["Sn", "8i", 0, 0, 0.168]], "relaxed_in": "r²SCAN", "before_relaxation": {"source": "a calculated one from the Alexandria database", "space_group": "Fmmm", "cell": {"a": 9.141, "b": 10.313, "c": 15.845}, "sites": [["Ba", "8f", 0.25, 0.25, 0.25], ["Ba", "8h", 0, 0.2425, 0], ["Ga", "8i", 0, 0, 0.341], ["Ga", "16n", 0.2396, 0, 0.4201], ["Sn", "8i", 0, 0, 0.1678]]}}, "values": {"formation_energy_eV_per_atom": -0.649, "energy_above_hull_meV_per_atom": 0, "cohesive_energy_eV_per_atom": 3.29, "band_gap_eV": 0.0, "states_at_fermi_level_per_eV_per_atom": 0.29, "unenhanced_sommerfeld_coefficient_mJ_per_K2_per_mol_of_atoms": 0.69, "density_g_per_cm3": 5.48, "volume_Å3_per_atom": 30.42, "magnetic_order": "none", "formation_energy_with_spin_orbit_eV_per_atom": -0.65, "band_gap_with_spin_orbit_eV": 0.0, "states_at_fermi_level_with_spin_orbit_per_eV_per_atom": 0.29, "dimensions_of_bonding": 3, "is_polar": false, "nearest_neighbours_Å": {"Ga–Ga": 2.48, "Ga–Sn": 2.71, "Ba–Sn": 3.62}, "neighbours": {"Ba1": "4 Sn at 3.67 Å, 8 Ga at 3.72 Å and 6 Ba at 4.51 Å", "Ba2": "2 Sn at 3.62 Å, 10 Ga (6 at 3.65 and 4 at 3.66 Å) and 6 Ba at 4.51 Å", "Ga1": "2 Ga at 2.48 Å, 1 Sn at 2.71 Å and 6 Ba (2 at 3.65 and 4 at 3.72 Å)", "Ga2": "2 Ga at 2.48 and 2.49 Å, 1 Sn at 2.73 Å and 6 Ba (2 at 3.65, 2 at 3.66 and 2 at 3.72 Å)", "Sn": "3 Ga (1 at 2.71 and 2 at 2.73 Å) and 6 Ba (2 at 3.62 and 4 at 3.67 Å)"}, "lowest_mixture_of_other_formulas": [{"formula": "Ba3Ga2Sn2", "space_group": "Immm", "share_of_atoms": 0.583, "formation_energy_eV_per_atom": -0.739, "structure_is_by_analogy": true}, {"formula": "BaGa4", "space_group": "I4/mmm", "share_of_atoms": 0.417, "formation_energy_eV_per_atom": -0.509, "structure_is_from": "the Materials Project"}], "energy_above_that_mixture_meV_per_atom": -6}, "notes_on_the_results": {"notes": ["The relaxed crystal is itself among the listed phases, one from Alexandria.", "No moments survive from a start with parallel spins.", "Its electrons could fill whole bands, but these overlap the next by at least 0.84 eV."]}, "run_times": {"relaxation_and_ground_state": ["The learned potential PET-MAD, first guess at the structure, which DFT may not use (12 atoms): 14 s on 4 vCPUs (Intel Xeon).", "r²SCAN single point, 4 runs (12 atoms): from 9 s (96 k-points, light settings) to 36 s (96 k-points, spin-polarised, light settings) on 4 vCPUs, summing to 79 s.", "r²SCAN relaxation (12 atoms, 128 k-points, 5 steps): 35 s on 4 vCPUs (Intel Xeon 6975P-C).", "r²SCAN single point with band energies (12 atoms, 147 k-points, bands at 110 k-points): 3 s on one H100 GPU.", "r²SCAN single point with density of states (12 atoms, 63 k-points, 504-point k-mesh for the density of states): 21 s on 4 vCPUs (AMD EPYC 9R45).", "r²SCAN+SOC single point with density of states (12 atoms, 63 k-points, 504-point k-mesh for the density of states): 83 s on 16 vCPUs (Intel Xeon).", "Together these used 32 vCPU-minutes and 3 s of an H100."]}}